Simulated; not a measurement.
{"formula": "NaTlCaF6", "space_group": "P4_2nm", "property": "effective masses", "method": {"name": "r²SCAN without spin–orbit coupling or phonons, as the bare bands' conductivity masses, averaged over each edge's carriers at 300 K", "program": "The DFT code and BoltzTraP2 26.3.1", "known_error": "We have no test on bands as narrow as its holes', whose masses depend strongly on the functional, and whose real carriers often hop as small polarons, while in our tests the electrons' masses of 12 semiconductors were 8% off HSE06's."}, "notes": ["A carrier's mass is the harmonic mean over directions.", "The distance to the next band is the least at one k-point, among the states within 0.1 eV of the edge.", "Spin–orbit coupling on its heavy atoms can change the masses markedly.", "Values are capped at 50 mₑ. A heavier mass is only rough, and the interpolation's noise can make it far too light.", "The remaining notes are on the crystal's structure and ground state.", "The gap of a halide in r²SCAN is typically 25 to 35% too narrow, by our tests."], "structure": {"cell": {"a": 5.136, "c": 10.554}, "sites": [["Na", "2a", 0, 0, 0], ["Tl", "2a", 0, 0, 0.3342], ["Ca", "2a", 0, 0, 0.6674], ["F", "4c", 0.1887, 0.1887, 0.4948], ["F", "4c", 0.192, 0.192, 0.1757], ["F", "4c", 0.2014, 0.2014, 0.83]], "relaxed_in": "r²SCAN", "starting_structure": "a calculated one from the Alexandria database"}, "values": {"electron_mass_mₑ": 0.89, "electron_masses_by_direction_mₑ": {"in the ab plane": 0.88, "along c": 0.89}, "electron_density_of_states_mass_mₑ": 0.86, "effective_density_of_conduction_states_at_300_K_per_cm3": 2e+19, "conduction_bottom_at": "Γ", "distance_to_the_next_conduction_band_eV": 0.48, "hole_mass_mₑ": 5.7, "hole_masses_by_direction_mₑ": {"in the ab plane": 3.9, "along c": "over 50"}, "hole_density_of_states_mass_mₑ": 17, "effective_density_of_valence_states_at_300_K_per_cm3": 1.8e+21, "valence_top_at": "R", "distance_to_the_next_valence_band_eV": 0.0}, "ground_state": {"method": "r²SCAN", "program": "dft", "energy_above_hull_meV_per_atom": 40, "magnetic_order": "none"}, "notes_on_the_results": {"notes": ["Holes, whose edge lies at R: 3.90 mₑ in the ab plane and 81 along c, with a harmonic mean of 5.71. Their density-of-states mass, with all bands and valleys, is 17.3 mₑ. Two bands meet at the edge, to within 5 meV.", "The remaining notes are on the crystal's structure and ground state.", "The crystal lies 40 meV per atom above another structure of this formula, one built by analogy with a form of NaCaLaF₆, in space group P3."]}, "run_times": {"this_property": ["r²SCAN single point with band energies, 2 runs (18 atoms, 75 k-points): 13 s (bands at 3 k-points) and 29 s (bands at 30 k-points) on 4 vCPUs (Intel Xeon).", "r²SCAN single point with band energies, 4 runs (18 atoms, 75 k-points): from 12 s (bands at 169 k-points) to 22 s (bands at 320 k-points) on 16 vCPUs, summing to 64 s.", "BoltzTraP2, band interpolation and Boltzmann transport (18 atoms, 10 bands, 411 irreducible k-points): 10 s on 4 vCPUs (AMD EPYC).", "Together these used 21 vCPU-minutes."]}}